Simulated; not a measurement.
{"material": "amorphous SiO₂/largely crystalline HfO₂ with an oxide layer of 75% Lu and 25% Ge", "family": "dipole layers between amorphous silica and largely crystalline hafnia", "design": {"dopant": "Ge", "codopant": "Lu", "share": 75}, "added_cations_1e14_per_cm2": {"Ge": 1.81, "Lu": 5.44}, "method": "Learned potentials made this structure. NEP89 quenched the two films, and PET-MAD relaxed them, and then, with every mass set to 25 u, melted the middle of the stack at 5000 K, held it at 3200 K for 4.5 ps, cooled it to 1400 K in 9 ps and then to 100 K, and relaxed it. r²SCAN at 500 eV (PAW, Γ point, dipole correction) then relaxed it for up to 12 steps, towards 0.12 eV/Å. Atoms tagged 0 stayed where the potentials put them, and those tagged 2 moved as one body. The undoped stacks' and crystalline oxides' values were calculated beforehand in the DFT code, with the same PAW files. A threshold shift is the vacuum step of a blank, which is the same stack with a layer of HfO₂, less this stack's.", "check_against_measurements": "This method missed its check: for six elements, differences between mean shifts were 0.32 V off, where 0.25 was allowed and predicting no change gives 0.44. That supports a large change's direction, and not its size. The other quantities are unchecked. No measured shift was compared for Ge. No measured shift was compared for Lu.", "limits": "There is no silicon channel, gate metal or fixed charge, and the layer was put at the interface by hand. The potentials have no explicit long-range electrostatics. PET-MAD's energies favour large dipoles more than r²SCAN's do, so it probably exaggerates differences between layers. The slab's free faces can set its gap. The melt's height is fixed by an assumed volume for each oxide, which the added thickness mostly repeats.", "note": "This is one small glass. Its step scatters from glass to glass by 0.6 to 1.2 V, depending on the layer, so only the mean of many is a prediction. A state's shares are as the DFT code divides it among the atoms, and another division would give other shares.", "zero_of_the_shifts": "The blank only adds HfO₂ to HfO₂, which should shift nothing, yet its vacuum step lies 0.26 ± 0.05 V from that of the stack with no layer, for an unknown cause. So the zero of these shifts is unsure by about that much, and those from the blank were mostly more negative than the measured ones. This layer's mean shift is negative from the blank and positive from the stack with no layer, so the calculation doesn't show which way it moves a threshold.", "threshold_shift_of_all_cells_V": {"mean": -0.256, "standard_error": 0.082, "cells": 127, "mean_from_the_stack_with_no_layer": 0.015}, "r2SCAN": {"vacuum_step_hafnia_less_silica_eV": 0.278, "slab_gap_eV": 3.717, "highest_filled_state_shares": {"O": 0.96, "Si": 0.0, "Hf": 0.04, "Lu": 0.0, "Ge": 0.0}, "lowest_empty_state_shares": {"O": 0.63, "Si": 0.13, "Hf": 0.03, "Lu": 0.19, "Ge": 0.02}, "threshold_shift_V": -1.052, "largest_force_left_eV_per_angstrom": 0.105, "dopants": {"Ge": {"effective_coordination_number": 3.94, "oxygen_bond_angstrom": 1.755, "share_of_its_oxygens_on_Si": 0.25, "share_of_its_oxygens_on_Hf": 0.5}, "Lu": {"effective_coordination_number": 4.52, "oxygen_bond_angstrom": 2.162, "share_of_its_oxygens_on_Si": 0.68, "share_of_its_oxygens_on_Hf": 0.27}}, "Si_O_Si_bridges": 38, "oxygens_on_one_Si": 20, "O_O_bonds": 0}, "structure_from_the_learned_potentials": {"cell_angstrom": [10.5, 10.5, 29.0], "elements": "O O O O O O Si O O O O Si O Si O O O O O O Si Si O O O Si O O Si Si O O Si O O O Si Si O O O Si O Si O Si O O O O O Si Si Si O O Si Si O Si O Si O Si O O O Si O O O Si O O O Hf O O O Hf Hf Hf O O O Hf Hf O O O O O O O O O O O Hf O O Hf O Hf O Hf O O Hf Hf O O Hf O O Hf Hf Hf O O O O O Hf Hf Hf O O O O O O Hf O O O Hf Hf O O Hf Hf O O O Lu O Lu O O Lu O O O Ge O Lu O O Ge Lu O Lu O O", "tags": "100011010110110101000100011010111101001101001011100110001101101100100010121122221211212212122221111112212112212121122112222121111212211211122212111111111111111111111", "positions_angstrom": [[8.851, 9.533, 12.408], [0.661, 9.747, 8.072], [6.392, 0.08, 5.807], [7.056, 6.276, 7.697], [8.682, 2.329, 9.405], [6.862, 4.434, 9.812], [3.548, 4.322, 8.319], [2.352, 1.019, 18.277], [1.014, 5.761, 5.449], [1.639, 9.479, 10.672], [3.26, 7.913, 15.84], [2.032, 4.522, 5.748], [4.033, 9.389, 11.743], [7.058, 9.94, 9.671], [0.21, 8.219, 5.954], [7.059, 8.654, 10.65], [8.786, 9.761, 6.797], [3.548, 5.353, 9.538], [6.623, 9.384, 8.221], [3.448, 2.837, 8.966], [7.683, 5.137, 8.628], [4.786, 8.152, 15.508], [4.848, 4.446, 7.35], [6.923, 8.059, 5.872], [3.56, 4.6, 5.096], [10.313, 6.689, 9.46], [6.167, 1.917, 12.946], [0.083, 6.417, 7.86], [1.476, 10.377, 9.352], [8.781, 2.547, 7.821], [0.494, 7.8, 15.937], [3.599, 6.703, 11.692], [1.078, 1.043, 17.333], [0.94, 2.414, 16.5], [0.452, 0.403, 5.694], [2.165, 4.459, 11.672], [10.4, 6.648, 6.25], [6.131, 1.59, 6.374], [1.214, 6.365, 10.2], [7.959, 7.03, 12.353], [1.228, 3.154, 5.299], [3.794, 8.021, 12.618], [7.602, 1.926, 6.934], [0.953, 1.858, 6.26], [9.643, 7.872, 10.365], [5.069, 4.354, 5.743], [9.007, 5.658, 9.586], [6.24, 0.728, 10.119], [7.935, 2.734, 14.533], [2.431, 1.623, 6.87], [10.278, 2.245, 7.314], [9.408, 1.131, 10.296], [2.445, 9.826, 12.07], [3.51, 1.493, 8.062], [5.62, 2.829, 5.423], [5.017, 1.381, 7.528], [4.582, 3.766, 15.926], [6.608, 3.248, 13.791], [8.871, 6.285, 5.764], [2.616, 5.753, 10.807], [0.489, 1.094, 9.922], [7.275, 6.494, 6.105], [6.938, 4.3, 12.591], [8.446, 8.33, 11.466], [2.263, 4.556, 7.36], [8.531, 4.134, 7.69], [8.779, 1.722, 11.686], [10.399, 9.663, 6.626], [6.222, 5.468, 5.35], [3.064, 0.186, 8.871], [2.295, 8.516, 13.103], [7.186, 9.444, 6.686], [7.624, 6.971, 20.306], [4.064, 10.114, 23.892], [3.982, 8.906, 18.917], [9.331, 6.772, 16.499], [9.3, 2.467, 21.89], [7.56, 7.673, 23.846], [7.566, 10.116, 23.894], [5.811, 3.714, 23.474], [5.82, 2.155, 19.752], [7.563, 1.056, 22.369], [8.107, 5.261, 15.842], [7.609, 1.139, 20.236], [4.061, 2.421, 23.841], [9.456, 7.711, 19.683], [4.066, 6.301, 22.368], [9.313, 10.437, 22.08], [10.092, 0.596, 17.881], [4.06, 4.864, 23.9], [0.548, 6.442, 20.168], [2.306, 2.46, 21.889], [0.566, 4.86, 23.904], [9.308, 7.714, 21.888], [5.815, 10.438, 22.077], [2.238, 6.521, 18.173], [4.332, 3.59, 19.764], [5.873, 5.987, 18.501], [0.536, 5.037, 18.644], [0.638, 8.898, 19.64], [10.223, 3.802, 19.809], [5.816, 8.966, 23.466], [5.809, 2.464, 21.886], [2.025, 6.43, 15.94], [7.561, 4.865, 23.904], [7.382, 4.571, 17.896], [3.587, 4.992, 16.436], [0.556, 2.418, 23.844], [9.31, 3.715, 23.478], [5.817, 7.558, 19.735], [5.815, 5.185, 22.084], [4.063, 1.14, 20.344], [7.563, 6.304, 22.374], [5.544, 3.752, 17.273], [9.048, 5.952, 18.396], [2.317, 8.963, 23.467], [0.567, 6.298, 22.371], [9.273, 2.118, 19.521], [9.287, 0.505, 15.096], [2.322, 7.71, 21.882], [7.556, 2.422, 23.847], [4.07, 7.671, 23.84], [9.314, 5.188, 22.092], [2.31, 7.943, 19.689], [4.063, 1.052, 22.366], [9.942, 9.632, 16.273], [5.132, 9.62, 16.149], [3.97, 6.514, 20.187], [0.582, 1.414, 20.266], [0.572, 7.669, 23.838], [2.172, 0.697, 12.782], [2.315, 5.182, 22.081], [9.314, 8.967, 23.472], [2.082, 5.676, 14.144], [9.172, 8.414, 17.792], [0.564, 10.11, 23.897], [3.997, 5.092, 18.54], [2.464, 2.265, 19.815], [0.312, 5.218, 16.538], [2.311, 10.434, 22.078], [0.562, 1.05, 22.371], [2.312, 3.714, 23.474], [8.813, 3.113, 17.598], [5.816, 7.713, 21.882], [8.434, 7.988, 15.206], [7.056, 6.577, 14.404], [5.609, 4.18, 14.693], [8.09, 0.669, 13.46], [0.843, 3.101, 14.005], [5.822, 7.046, 15.971], [8.501, 5.2, 11.62], [3.812, 2.473, 15.439], [7.261, 3.6, 19.565], [2.19, 3.936, 18.668], [5.188, 9.895, 17.912], [8.678, 10.335, 9.668], [6.716, 2.532, 10.918], [5.498, 1.064, 18.107], [4.942, 7.923, 13.801], [1.192, 4.574, 13.15], [9.689, 3.324, 15.648], [1.327, 10.446, 16.11], [2.114, 1.56, 14.7], [6.523, 9.012, 18.639], [10.097, 5.135, 12.82]]}, "structure_after_r2SCAN": {"cell_angstrom": [10.5, 10.5, 29.0], "elements": "O O O O O O Si O O O O Si O Si O O O O O O Si Si O O O Si O O Si Si O O Si O O O Si Si O O O Si O Si O Si O O O O O Si Si Si O O Si Si O Si O Si O Si O O O Si O O O Si O O O Hf O O O Hf Hf Hf O O O Hf Hf O O O O O O O O O O O Hf O O Hf O Hf O Hf O O Hf Hf O O Hf O O Hf Hf Hf O O O O O Hf Hf Hf O O O O O O Hf O O O Hf Hf O O Hf Hf O O O Lu O Lu O O Lu O O O Ge O Lu O O Ge Lu O Lu O O", "tags": "100011010110110101000100011010111101001101001011100110001101101100100010121122221211212212122221111112212112212121122112222121111212211211122212111111111111111111111", "positions_angstrom": [[8.913, 9.283, 12.396], [0.661, 9.747, 8.072], [6.392, 0.08, 5.807], [7.056, 6.276, 7.697], [8.703, 2.261, 9.403], [6.884, 4.346, 9.784], [3.548, 4.322, 8.319], [2.466, 0.366, 18.243], [1.014, 5.761, 5.449], [1.703, 9.328, 10.589], [3.378, 7.335, 15.904], [2.032, 4.522, 5.748], [4.1, 9.03, 11.656], [7.114, 9.793, 9.701], [0.21, 8.219, 5.954], [7.162, 8.443, 10.592], [8.786, 9.761, 6.797], [3.531, 5.314, 9.562], [6.623, 9.384, 8.221], [3.448, 2.837, 8.966], [7.683, 5.137, 8.628], [4.875, 7.64, 15.497], [4.848, 4.446, 7.35], [6.923, 8.059, 5.872], [3.56, 4.6, 5.096], [10.341, 6.596, 9.461], [6.266, 1.674, 12.916], [0.083, 6.417, 7.86], [1.499, 10.324, 9.352], [8.781, 2.547, 7.821], [0.659, 7.198, 16.056], [3.503, 6.394, 11.832], [1.194, 0.423, 17.292], [1.091, 1.825, 16.493], [0.452, 0.403, 5.694], [2.155, 4.136, 11.625], [10.4, 6.648, 6.25], [6.131, 1.59, 6.374], [1.149, 6.09, 10.255], [8.135, 6.738, 12.283], [1.228, 3.154, 5.299], [3.78, 7.76, 12.654], [7.602, 1.926, 6.934], [0.953, 1.858, 6.26], [9.75, 7.824, 10.323], [5.069, 4.354, 5.743], [8.996, 5.628, 9.588], [6.272, 0.541, 10.214], [8.088, 2.366, 14.518], [2.431, 1.623, 6.87], [10.278, 2.245, 7.314], [9.429, 1.039, 10.285], [2.561, 9.606, 11.968], [3.51, 1.493, 8.062], [5.62, 2.829, 5.423], [5.017, 1.381, 7.528], [4.752, 3.206, 15.941], [6.767, 2.941, 13.805], [8.871, 6.285, 5.764], [2.568, 5.506, 10.861], [0.518, 1.019, 9.955], [7.275, 6.494, 6.105], [7.118, 4.078, 12.676], [8.527, 8.09, 11.44], [2.263, 4.556, 7.36], [8.531, 4.134, 7.69], [8.808, 1.573, 11.686], [10.399, 9.663, 6.626], [6.222, 5.468, 5.35], [3.064, 0.186, 8.871], [2.305, 8.376, 13.075], [7.186, 9.444, 6.686], [7.773, 6.207, 20.377], [4.227, 9.322, 23.973], [4.119, 8.161, 19.006], [9.519, 6.173, 16.631], [9.464, 1.675, 21.972], [7.724, 6.882, 23.928], [7.73, 9.324, 23.976], [5.975, 2.923, 23.556], [5.997, 1.407, 19.856], [7.726, 0.264, 22.451], [8.254, 4.724, 15.927], [7.792, 0.39, 20.313], [4.225, 1.629, 23.923], [9.613, 6.986, 19.788], [4.23, 5.509, 22.45], [9.477, 9.645, 22.162], [10.226, -0.004, 17.9], [4.224, 4.072, 23.981], [0.71, 5.684, 20.248], [2.47, 1.669, 21.971], [0.73, 4.069, 23.986], [9.472, 6.923, 21.97], [5.979, 9.646, 22.159], [2.374, 5.801, 18.256], [4.517, 2.834, 19.79], [6.011, 5.285, 18.523], [0.665, 4.284, 18.722], [0.799, 8.152, 19.774], [10.419, 3.039, 19.915], [5.979, 8.174, 23.548], [5.972, 1.672, 21.968], [2.185, 5.832, 16.064], [7.725, 4.074, 23.985], [7.529, 3.89, 17.962], [3.741, 4.37, 16.521], [0.72, 1.627, 23.926], [9.474, 2.924, 23.56], [5.973, 6.807, 19.813], [5.978, 4.393, 22.166], [4.209, 0.377, 20.413], [7.727, 5.512, 22.456], [5.749, 3.071, 17.238], [9.229, 5.283, 18.491], [2.48, 8.171, 23.549], [0.73, 5.506, 22.453], [9.457, 1.368, 19.594], [9.224, -0.071, 15.164], [2.486, 6.918, 21.964], [7.719, 1.63, 23.929], [4.234, 6.88, 23.921], [9.478, 4.396, 22.174], [2.455, 7.19, 19.801], [4.226, 0.26, 22.448], [9.978, 9.022, 16.274], [5.249, 9.033, 16.255], [4.133, 5.747, 20.261], [0.746, 0.631, 20.338], [0.735, 6.877, 23.92], [2.399, 0.521, 12.626], [2.478, 4.391, 22.163], [9.478, 8.175, 23.554], [2.214, 5.164, 14.216], [9.343, 7.789, 17.902], [0.728, 9.318, 23.979], [4.125, 4.364, 18.632], [2.617, 1.495, 19.871], [0.466, 4.605, 16.603], [2.475, 9.643, 22.16], [0.726, 0.259, 22.453], [2.476, 2.922, 23.556], [9.054, 2.539, 17.65], [5.979, 6.921, 21.964], [8.674, 7.456, 15.306], [7.331, 6.07, 14.427], [5.721, 3.767, 14.721], [8.144, 0.366, 13.482], [0.964, 2.632, 13.997], [5.939, 6.509, 15.818], [8.697, 4.873, 11.596], [3.996, 1.931, 15.38], [7.42, 2.857, 19.59], [2.346, 3.212, 18.771], [5.313, 9.178, 18.027], [8.709, 10.248, 9.647], [6.717, 2.382, 10.916], [5.667, 0.342, 18.212], [4.922, 7.68, 13.809], [1.287, 4.138, 13.188], [9.856, 2.832, 15.703], [1.361, 9.877, 16.019], [2.254, 1.066, 14.68], [6.655, 8.269, 18.708], [10.183, 4.745, 12.941]]}, "run_times": ["melt and quench of 2 cells with the learned potential PET-MAD, 64 runs (165 atoms): 2,014 to 6,081 s each on 4 vCPUs (AMD EPYC, Intel Xeon).", "r²SCAN relaxation, 128 runs (165 atoms): 111 to 1,196 s each on 16 vCPUs (AMD EPYC, Intel Xeon).", "HSE06 single point, 4 runs (165 atoms): 721 to 975 s each on 16 vCPUs (AMD EPYC, Intel Xeon)."]}